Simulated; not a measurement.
{"formula": "Tl3ScPu2Te6", "space_group": "C2/m", "property": "magnetic ordering temperature, exchange couplings and magnons", "method": {"name": "r²SCAN+rVV10 fit to collinear orders' energies, with a classical Monte Carlo", "program": "The DFT code and UppASD 6.0.2", "known_error": "Our tests had too few crystals with such spins to give its error."}, "notes": ["The couplings are from the energies of collinear orders, with the relaxed crystal held. 16 runs were made, in cells of up to 24 atoms. The k-meshes have 24 to 48 points.", "The Curie–Weiss temperature is much rougher than an ordering temperature, and can have the wrong sign where couplings compete.", "With the same couplings, quantum spins S would have mean-field and Curie–Weiss temperatures (S + 1)/S times as large as these classical ones.", "The remaining notes are on the crystal's structure and ground state.", "A partly filled 5f shell has several states in r²SCAN, and a calculation can end in one that is up to 0.1 eV per atom above the lowest, with another gap and another ranking of the magnetic orders.", "The ground state's band edges weren't searched for again with spin–orbit coupling, so its gap with that may be too wide. The ground state's two gaps alone don't show whether spin–orbit coupling has inverted the bands.", "r²SCAN+rVV10 can choose the wrong magnetic order, or give one to a crystal that really has none."], "caution": "Some of these results are doubtful; see the notes after them.", "values": {"neel_temperature_K": null}, "structure": {"cell": {"a": 7.645, "b": 13.374, "c": 8.401, "beta": 108.02}, "sites": [["Tl", "2a", 0, 0, 0], ["Tl", "4g", 0, 0.3268, 0], ["Sc", "2d", 0, 0.5, 0.5], ["Pu", "4h", 0, 0.1654, 0.5], ["Te", "4i", 0.2557, 0, 0.7179], ["Te", "8j", 0.2286, 0.3417, 0.7117]], "relaxed_in": "r²SCAN+rVV10", "starting_structure": "a calculated one from the Alexandria database"}, "ground_state": {"method": "r²SCAN+rVV10", "program": "dft", "energy_above_hull_meV_per_atom": 4, "magnetic_order": "antiferromagnetic"}, "notes_on_the_results": {"notes": ["The fit is too poor for any of the figures below to be given as a value. Such a misfit comes from couplings of more than two spins, from orbitals that are filled differently in different orders, or from longer couplings than could be fitted.", "They are fitted to E = −Σ J e·e over pairs of unit vectors, so a positive J favours parallel spins. There are 7 couplings, out to 8.8 Å, which take in those of longer bonds. Of the couplings, 6 are too small to tell from none, and taken as none. The fit misses the energies by 1.4 meV per spin, where those energies span 5.1 meV per spin. The spins are Pu 5.0 μB, by the orders' net moments. Spin–orbit coupling is left out, and the functional describes the f moments of Pu badly, so what follows may be far from the truth.", "The chief couplings in meV, each with the first atom's number of such neighbours and how their spins lie: Pu–Pu −2.49 (1 at 4.42 Å, opposed).", "All of one atom's couplings add up to: Pu +2.49 meV. In such a sum each counts as positive where it favours this order. In the model, parallel spins lie 2.5 meV per spin above this order, with the structure held.", "In the model this order is stable against every small turn, so no spiral, canting or other order lies lower.", "In a classical Monte Carlo (UppASD) it is disordered even at a twenty-fifth of the 9.6 K of mean field, so no ordering temperature or magnons are given. Its couplings of over a twentieth of the strongest join the spins only into small groups. The Curie–Weiss temperature is −9.6 K for these classical spins.", "The remaining notes are on the crystal's structure and ground state.", "The ground state's moments on plutonium are the spins alone, without the orbital moments that spin–orbit coupling brings. The real moments on plutonium, and their order, may be quite different, or they may vanish.", "In r²SCAN+rVV10, a gap as narrow as this crystal's is often half the real one, or less."]}, "run_times": {"this_property": ["r²SCAN+rVV10 single point, 16 runs (spin-polarised): from 66 s (12 atoms, 48 k-points) to 25 min (24 atoms, 24 k-points) on 16 vCPUs, summing to 1.7 h.", "UppASD, classical Heisenberg Monte Carlo temperature scan with the model's ground state and spin waves (4 spins and 2 couplings per cell, supercells of some thousands of spins): 5 s on 16 vCPUs (Intel Xeon).", "Together these used 28 vCPU-hours."]}}